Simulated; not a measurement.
{"formula": "Y4Co4In", "space_group": "C2/m", "property": "Bader charges", "method": {"name": "r²SCAN, with Bader's analysis of the density", "program": "our DFT code", "known_error": "In our tests on over 100 crystals, our DFT code's and VASP's mean charges of an element differed by 0.01 e in the median, and by about 0.3 e at most, in perchlorates, where our DFT code's match a calculation with all the electrons."}, "notes": ["Sites are numbered by element in the order of the structure's list, and are given only where an element's atoms differ by 0.05 e or more.", "A Bader charge is not an oxidation state: in a salt it's usually smaller, and in an alloy it also counts how the atoms share the space.", "Our own script averages the atoms' charges, and gives any maximum of the density on a bond between two like atoms of a non-metal or metalloid to those atoms.", "Electrons between the atoms, as in an electride, count as an atom's unless the density has a maximum there.", "The remaining notes are on the crystal's structure and ground state.", "r²SCAN puts the magnetic metals Cr, Fe and Co too low in energy beside many of their compounds, so one that has been made can seem unstable, most of all where that element is among its competing phases.", "r²SCAN can give a metal moments that are too large, or that the real one lacks, and can choose the wrong order."], "values": {"mean_charges_e": {"Y": 1.48, "Co": -1.3, "In": -0.72}, "charges_of_unlike_sites_e": {"Co1": -1.44, "Co2": -1.17}, "mean_basin_volumes_Å3": {"Y": 17.1, "Co": 22.4, "In": 25.8}}, "structure": {"cell": {"a": 10.14, "b": 4.276, "c": 9.121, "beta": 111.47}, "sites": [["Y", "4i", 0.1096, 0, 0.3876], ["Y", "4i", 0.2463, 0, 0.8378], ["Co", "4i", 0.4137, 0, 0.3831], ["Co", "4i", 0.4605, 0, 0.1628], ["In", "2a", 0, 0, 0]], "relaxed_in": "r²SCAN", "starting_structure": "a guess, made by putting other elements into another crystal's structure, and relaxing or resizing it with learned potentials"}, "ground_state": {"method": "r²SCAN", "program": "our DFT code", "energy_above_hull_meV_per_atom": 91, "magnetic_order": "antiferromagnetic"}, "run_times": {"this_property": ["Our DFT code, r²SCAN single point with Bader charges (18 atoms, 240 k-points, spin-polarised): 1.9 min on 16 vCPUs (AMD EPYC)."]}}